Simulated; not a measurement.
{"formula": "Y8InS4", "space_group": "I4/m", "property": "plasma frequency and Fermi velocity", "method": {"name": "r²SCAN+rVV10", "program": "The DFT code and BoltzTraP2 26.3.1", "known_error": "In our tests on 28 metals, its plasma frequencies missed the measured ones by 13% in the median and were mostly too high, most of all in the magnets Fe and FeSn, at 1.7 and 2.6 times the measured."}, "notes": ["BoltzTraP2 interpolated the bands from 664 irreducible k-points. The sums over the Fermi surface are at 300 K, without spin–orbit coupling. The plasma frequency is Drude's, unscreened. All electrons are taken to have one mean free path λ, which isn't calculated. Correlations that make electrons heavier are left out."], "structure": {"cell": {"a": 13.032, "c": 3.862}, "sites": [["Y", "8h", 0.0459, 0.3421, 0], ["Y", "8h", 0.3359, 0.3731, 0], ["In", "2a", 0, 0, 0], ["S", "8h", 0.158, 0.6912, 0]], "relaxed_in": "r²SCAN+rVV10", "starting_structure": "a calculated one from the Alexandria database"}, "values": {"plasma_frequency_eV": 1.88, "rms_fermi_velocity_1e5_m_per_s": 2.8, "resistivity_times_mean_free_path_1e-16_ohm_m2": 43.9, "lowest_plasma_frequency_eV": 1.59, "highest_plasma_frequency_eV": 2.36, "resistivity_times_mean_free_path_along_best_axis_1e-16_ohm_m2": 35.1, "resistivity_times_mean_free_path_along_worst_axis_1e-16_ohm_m2": 50.2}, "ground_state": {"method": "r²SCAN+rVV10", "program": "dft", "energy_above_hull_meV_per_atom": 80, "magnetic_order": "none"}, "notes_on_the_results": {"notes": ["The plasma frequency is 1.59 eV in the ab plane and 2.36 along c, with a root mean square of 1.88. On their own k-mesh, these sums have 0.43 states per eV and atom at the Fermi level.", "The resistivity times λ is 50.2 × 10⁻¹⁶ Ω m² in the ab plane and 35.1 along c, with a harmonic mean of 43.9."]}, "run_times": {"this_property": ["r²SCAN+rVV10 single point with band energies, 7 runs (13 atoms, 135 k-points): from 10 s (bands at 53 k-points) to 26 s (bands at 320 k-points) on 16 vCPUs (AMD EPYC), summing to 2.3 min.", "BoltzTraP2, band interpolation and Boltzmann transport, 4 runs (13 atoms, 8 bands): from 3 s (53 irreducible k-points) to 6 s (664 irreducible k-points) on 4 vCPUs (AMD EPYC), summing to 16 s.", "Together these used 37 vCPU-minutes."]}}